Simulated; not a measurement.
{"formula": "FeIr6Ga", "space_group": "P4/mmm", "property": "optical response and colour of a metal", "method": {"name": "r²SCAN", "program": "dft", "known_error": "In our tests on 21 metals, its reflectance near 633 nm missed the measured one by 4 percentage points in the median, but by 19 to 28 in copper, TiN and AuAl₂, and in an earlier test by 38 in VN."}, "notes": ["The spectrum is that of independent particles, without local fields or spin–orbit coupling. The free electrons' damping isn't calculated, but taken as 0.1 eV. The transitions between bands are smeared by 0.1 eV, and their lifetimes, which would smooth peaks and dips, are left out.", "A reflectance is a flat surface's at normal incidence, and the colour is that of its mirror reflection in daylight. They and ε are means over polarisations. The film is free-standing and has that mean ε, and the sunlight is AM1.5G. The sphere is far smaller than the wavelength, and a value for a range is a mean over photon energy.", "These are the figures of the magnetic order that is given, and can change much with that order. The plasma energy and colour can be far off if the moments are false.", "The lowest plasmon is taken as the first energy at which ε₁ rises through zero with an ε₂ under 2, or under 5 if that zero is sharp.", "The remaining notes are on the crystal's structure and ground state.", "r²SCAN puts the magnetic metals Cr, Fe and Co too low in energy beside many of their compounds, so one that has been made can seem unstable, most of all where that element is among its competing phases.", "r²SCAN can give a metal moments that are too large, or that the real one lacks, and can choose the wrong order."], "caution": "The crystal's structure or ground state is in some doubt; see the notes after the results.", "structure": {"cell": {"a": 3.838, "c": 7.61}, "sites": [["Fe", "1a", 0, 0, 0], ["Ir", "1c", 0.5, 0.5, 0], ["Ir", "1d", 0.5, 0.5, 0.5], ["Ir", "4i", 0, 0.5, 0.2458], ["Ga", "1b", 0, 0, 0.5]], "relaxed_in": "r²SCAN", "starting_structure": "a calculated one from the Alexandria database"}, "values": {"unscreened_plasma_energy_of_free_electrons_eV": 5.08, "least_unscreened_plasma_energy_over_polarisations_eV": 4.71, "polarisation_of_plasmon_and_onset": "across c", "lowest_plasmon_eV": null, "interband_onset_eV": null, "reflectance_percent": {"450 nm": 72, "550 nm": 73, "633 nm": 71, "650 nm": 71}, "permittivity_at_633_nm": {"ε1": -15, "ε2": 45}, "interband_ε2": {"0.5 eV": 144, "0.75 eV": 68, "1 eV": 53, "1.25 eV": 56, "1.5 eV": 49, "2 eV": 43, "3 eV": 14, "5 eV": 8.8}, "plasmonic_quality_−ε1/ε2_at_633_nm": 0.33, "colour_CIELAB": {"L*": 88, "a*": -1, "b*": 1, "C*": 2}, "sunlight_absorbed_by_an_opaque_piece_percent": 28, "daylight_through_a_10_nm_film_percent": 10, "width_of_hyperbolic_range_eV": 0.0, "absorption_of_a_small_sphere_in_water_um2_per_um3": {"400 to 700 nm": 9.4, "700 to 1350 nm": 2.7}, "mean_interband_ε2_from_800_to_2500_nm": 66}, "ground_state": {"method": "r²SCAN", "program": "dft", "energy_above_hull_meV_per_atom": 96, "magnetic_order": "ferromagnetic", "kind_of_order_is_decided_in_this_method": false}, "notes_on_the_results": {"notes": ["The free electrons' plasma energy is 5.08 eV (5.3 across c and 4.7 along c). The plasmon is given for light polarised across c, where the crystal conducts best. That polarisation's ε₁ first rises through zero at 8.14 eV, but with an ε₂ of 5.2 that is too damped to count as a plasmon. That polarisation has no plasmon up to 24 eV.", "For light polarised across c, the ε₂ of the transitions between bands is already over 1 at 0.3 eV, the lowest energy that is looked at, so no onset is given.", "The absorption of a small sphere of it in water has no strong, clear peak between 0.5 and 5 eV, but rises to 60 μm² per μm³ by 5 eV. The sphere's plasmon needs ε₁ near −3.5 and a small ε₂.", "From 7.43 eV to 7.49 eV, ε₁ is negative for one polarisation and positive for another. But to count as hyperbolic it has to be larger in size than ε₂ in both, and no such range is 0.05 eV wide. Within that stretch it comes nearest at 7.44 eV, where ε is −0.44 + 5.1i across c and 0.02 + 5.3i along c.", "The remaining notes are on the crystal's structure and ground state.", "The magnetic order is undecided, since the lowest states are too close to rank with confidence."]}, "run_times": {"this_property": ["r²SCAN single point with independent-particle optics (8 atoms, 800 k-points, 400-point k-mesh for the optics, 141 bands, k·p interpolation between the k-points, spin-polarised): 2.3 min on 4 vCPUs (AMD EPYC)."]}}